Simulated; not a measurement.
{"formula": "Fe8Al4C", "space_group": "Pmm2", "property": "Bader charges", "method": {"name": "r²SCAN, with Bader's analysis of the density", "program": "our DFT code", "known_error": "In our tests on over 100 crystals, our DFT code's and VASP's mean charges of an element differed by 0.01 e in the median, and by about 0.3 e at most, in perchlorates, where our DFT code's match a calculation with all the electrons."}, "notes": ["Sites are numbered by element in the order of the structure's list, and are given only where an element's atoms differ by 0.05 e or more.", "A Bader charge is not an oxidation state: in a salt it's usually smaller, and in an alloy it also counts how the atoms share the space.", "Our own script averages the atoms' charges, and gives any maximum of the density on a bond between two like atoms of a non-metal or metalloid to those atoms.", "Electrons between the atoms, as in an electride, count as an atom's unless the density has a maximum there.", "The remaining notes are on the crystal's structure and ground state.", "r²SCAN puts the magnetic metals Cr, Fe and Co too low in energy beside many of their compounds, so one that has been made can seem unstable, most of all where that element is among its competing phases.", "r²SCAN can give a metal moments that are too large, or that the real one lacks, and can choose the wrong order."], "structure": {"cell": {"a": 3.831, "b": 3.873, "c": 10.517}, "sites": [["Fe", "1a", 0, 0, 0], ["Fe", "1a", 0, 0, 0.3092], ["Fe", "1b", 0, 0.5, 0.1536], ["Fe", "1b", 0, 0.5, 0.8043], ["Fe", "1c", 0.5, 0, 0.4705], ["Fe", "1c", 0.5, 0, 0.8005], ["Fe", "1d", 0.5, 0.5, 0.3148], ["Fe", "1d", 0.5, 0.5, 0.6368], ["Al", "1a", 0, 0, 0.6308], ["Al", "1b", 0, 0.5, 0.4634], ["Al", "1c", 0.5, 0, 0.1585], ["Al", "1d", 0.5, 0.5, 0.9775], ["C", "1a", 0, 0, 0.8237]], "relaxed_in": "r²SCAN", "starting_structure": "a calculated one from the Alexandria database"}, "values": {"mean_charges_e": {"Fe": -0.39, "Al": 1.22, "C": -1.79}, "charges_of_unlike_sites_e": {"Fe1": -0.74, "Fe2": -0.64, "Fe3": -0.38, "Fe4": 0.17, "Fe5": -0.58, "Fe6": 0.18, "Fe7": -0.69, "Fe8": -0.41, "Al1": 1.23, "Al2": 1.21, "Al3": 1.36, "Al4": 1.08}, "mean_basin_volumes_Å3": {"Fe": 13.8, "Al": 8.8, "C": 10.4}}, "ground_state": {"method": "r²SCAN", "program": "our DFT code", "energy_above_hull_meV_per_atom": 127, "magnetic_order": "antiferromagnetic"}, "run_times": {"this_property": ["Our DFT code, r²SCAN single point with Bader charges (26 atoms, 308 k-points, spin-polarised): 4.5 min on 16 vCPUs (Intel Xeon)."]}}